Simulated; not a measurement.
{"formula": "ThFeAsN", "space_group": "P4/nmm", "property": "band gap and magnetic moments under pressure", "method": {"name": "r²SCAN, from cells of slightly less and more volume with the shape and atoms relaxed, at 0 K", "program": "dft", "known_error": "In our tests of r²SCAN on nine mostly stiff crystals without moments, the gap's dE/d ln V was on average 1.0 eV from the measured one and its dE/dP 7 meV per GPa, though a soft crystal's error per GPa can be many times that, and those tests say nothing of a magnet's slopes."}, "notes": ["The slopes leave out spin–orbit coupling, which can change them.", "The remaining notes are on the crystal's structure and ground state.", "In square sheets of Fe in tetrahedra, r²SCAN gives moments that are too large, and often a gap. Real crystals with such sheets are mostly metals, with smaller moments or, as in FeSe and LiFeAs, no magnetic order.", "r²SCAN can choose the wrong magnetic order, or give one to a crystal that really has none."], "caution": "The crystal's structure or ground state is in some doubt; see the notes after the results.", "values": {"gap_slope_with_pressure_meV_per_GPa": -30.3, "gap_slope_with_log_volume_eV": 2.57, "least_direct_gap_slope_with_log_volume_eV": 2.3, "log_moment_slope_with_log_volume": 0.56, "hydrostatic_bulk_modulus_GPa": 85.0}, "structure": {"origin_choice": 2, "cell": {"a": 4.059, "c": 8.803}, "sites": [["Th", "2c", 0.25, 0.25, 0.3683], ["Fe", "2a", 0.75, 0.25, 0], ["As", "2c", 0.25, 0.25, 0.8445], ["N", "2b", 0.75, 0.25, 0.5]], "relaxed_in": "r²SCAN", "starting_structure": "a calculated one from the Open Quantum Materials Database"}, "ground_state": {"method": "r²SCAN", "program": "dft", "energy_above_hull_meV_per_atom": 0, "band_gap_eV": 0.29, "band_gap_with_spin_orbit_eV": 0.28, "magnetic_order": "antiferromagnetic"}, "notes_on_the_results": {"notes": ["With 1% less and more volume (steps of 0.01 in ln V), and the shape and atoms relaxed, in the same magnetic order, the pressure changes by +0.87 and −0.83 GPa, which is a bulk modulus of 85.0 GPa. Each 1% of volume changes a by 0.19% and c by 0.62%.", "The r²SCAN gap changes by −26 meV when squeezed and by +25 meV when stretched, so dE/d ln V is 2.57 eV and dE/dP is −30.3 meV per GPa.", "The least direct gap changes by −24 meV when squeezed and by +22 meV when stretched, so its dE/d ln V is 2.30 eV and its dE/dP is −27.1 meV per GPa.", "The integral of the spin density's size, which is 0.81 μB per atom, changes by −0.58% when squeezed and by +0.55% when stretched, so d ln m/d ln V is 0.56.", "The remaining notes are on the crystal's structure and ground state.", "In its magnetic order, a distortion strains the crystal by up to 0.8%, which is averaged out in the structure that is given."]}, "run_times": {"this_property": ["r²SCAN relaxation in a fixed cell, 6 runs (16 atoms, 147 k-points, spin-polarised): from 19 s (1 step) to 40 s (4 steps) on 16 vCPUs (AMD EPYC), summing to 3.2 min.", "r²SCAN single point with band energies, 3 runs (16 atoms, 147 k-points, bands at 96 k-points, spin-polarised): 29 to 32 s each on 16 vCPUs (AMD EPYC), summing to 93 s.", "Together these used 76 vCPU-minutes."]}}